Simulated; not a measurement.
{"formula": "CsNaMgO2", "space_group": "C2/c", "property": "band gap", "method": {"name": "HSE06, without phonons or spin–orbit coupling, but for the values that name the coupling", "program": "dft", "known_error": "In our tests on four oxides of alkali or alkaline-earth metals to which it gave over 4 eV, HSE06 was 1.0 to 1.7 eV narrower than the measured band gap."}, "notes": ["HSE06's band edges were sought on its k-mesh, at points where the ground state's bands lie at or near their edges, and where its own levels pointed to a narrower gap. So a place that symmetry doesn't fix is usually taken from those bands, and is only rough.", "Coordinates of k are in the reciprocal axes of the conventional cell.", "In hindsight, the tests on four oxides probably overstate HSE06's error by about a fifth, since for Li₂O and CaO they set its indirect gap against a measured one that is probably direct. With its direct gaps for those two, HSE06 is about 0.8 to 1.35 eV too narrow."], "structure": {"cell": {"a": 6.568, "b": 10.438, "c": 5.577, "beta": 118.93}, "sites": [["Cs", "4e", 0, 0.1265, 0.25], ["Na", "4e", 0, 0.7657, 0.25], ["Mg", "4e", 0, 0.4927, 0.25], ["O", "8f", 0.1649, 0.3958, 0.086]], "relaxed_in": "r²SCAN", "starting_structure": "a calculated one, made by putting other elements into a structure from the Materials Project or the Crystallography Open Database and relaxing it with the learned potential PET-OMat"}, "values": {"band_gap_eV": 4.68, "gap_type": "indirect", "valence_top_at": "near k = (0.22, 0, 0.11)", "conduction_bottom_at": "Γ", "least_direct_gap_eV": 4.74, "least_direct_gap_at": "Γ", "band_gap_with_spin_orbit_eV": 4.68}, "ground_state": {"method": "r²SCAN", "program": "dft", "energy_above_hull_meV_per_atom": 18, "band_gap_eV": 3.91, "magnetic_order": "none"}, "notes_on_the_results": {"notes": ["Spin–orbit coupling doesn't change the gap in r²SCAN on this structure, and so is taken not to change HSE06's."]}, "run_times": {"this_property": ["HSE06 single point with band energies (10 atoms, 36 k-points, bands at 5 k-points): 9 s on 16 vCPUs (Intel Xeon).", "r²SCAN+SOC single point with band energies (10 atoms, 60 k-points, with a search for the band edges over many further k-points): 7 s on 16 vCPUs (Intel Xeon).", "Together these used 4.3 vCPU-minutes.", "Of these, the runs added for a study of the band edges with spin–orbit coupling (methods run: r²SCAN+SOC) used 1.9 vCPU-minutes.", "A calculation may also rest on runs that weren't added for it."]}}